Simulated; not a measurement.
{"film": "hydrogenated amorphous carbon (a-C:H) with 36% H", "guest": "Ga", "method": "Plane-wave PAW DFT in our DFT code, at Γ, in fixed periodic cells with one added atom of the guest. Many starts were proposed by a learned potential, and r²SCAN found every structure here, with a cutoff of 330 eV, coarse grids and a held total spin. Energies are single points at those structures, with a free spin and the program's search for lower electronic states, in r²SCAN, r²SCAN+rVV10 and PBEsol at 570 eV, and in HSE06 and DD-PBE0 at 510 eV. (The cutoffs are smooth, and the program's warnings quote their upper ends, 10% higher.) Another method may prefer another site, spin or path than r²SCAN's. DD-PBE0 is PBE0 with 1/ε∞ of exact exchange, here 0.27. A full shell with a wide gap was tested for a magnetic state only in r²SCAN. There is no spin–orbit coupling, and no thermal or zero-point term. A cell's highest filled and lowest empty Kohn–Sham levels are given where they lie at the guest, shifted for its images, which can put them outside the gap.", "cells": "The film is modelled by 5 periodic cells, with no surface, which were chosen from 12 for a low energy and a wide gap. Each was built from chosen groups, with no dangling bond, by Wooten, Winer and Weaire's bond switching on our own rough springs, at a chosen 1.75 g/cm³, so its chemistry is assumed, and a deposited film has more defects. The learned potential PET-MAD-S 1.6 then relaxed each, with or without a brief anneal, and kept whichever of 20 or more local disturbances lowered it, and r²SCAN+rVV10 relaxed it to zero stress. This record uses 2 of them.", "check_against_measurements": "We found no measured energy of solution or charge level to check these against. Ten ions' bonds in silica, two silicate glasses and As₂Se₃ were a mean of 3.7% from those in X-ray absorption, and mostly too long, which missed our mark of 3%. The measured ions have compensating charges nearby, which these lack, and six are in a glass of another composition.", "known_errors": "Cells scatter by a median 0.14 eV, and in 10 trials another seed's first search moved the stablest energy by a mean of 0.15 eV (each about 6% of a typical one), and at worst by 0.65 eV. In cells four times as large, 9 energies at charge +1 moved by a mean of 0.02 eV (about 1%), 16 at +2 by 0.10 eV (2%), and 10 at higher charges by 0.25 eV (5%), and at worst by 0.53 eV. About a tenth of charged sites have a potential that is centred away from the guest, and can be further off. VASP's r²SCAN, at the same structures, differed from 21 energies of solution by a mean of 0.04 eV (1.5%). A search twice as hard found a site over 0.1 eV lower for 16 of 81 charges, and ended that much higher for 3. Real films have rarer and deeper sites, and other defects, than a few small cells do, and their density may differ.", "film_alone": {"atoms_in_a_cell": {"C": 96, "H": 54}, "density_g_per_cm3": 1.75, "r²SCAN_permittivity_at_Γ_as_a_median_of_three_cells": {"static": 3.82, "optical": 3.73}, "gap_at_Γ_eV": {"r²SCAN": 2.42, "r²SCAN+rVV10": 2.41, "PBEsol": 2.22, "HSE06": 3.15, "DD-PBE0": 4.03}}, "definitions": "An energy of solution is that of moving one atom from its own crystal (orthorhombic (α) Ga, relaxed in each semilocal method on a dense mesh), or from the vacuum, to the lowest site found in a cell. Any electrons go to or from the middle of that method's gap. A real contact sets another Fermi level, and each eV higher adds the charge × 1 eV, so a negative energy needn't mean that the metal dissolves. A charge is the whole cell's, and needn't be the guest's oxidation state. Its images are corrected by Kumagai and Oba's scheme. Charges from 0 to +2 were tried. A learned potential relaxed over 100 starts in a cell, in its voids and its bonds, and at each charge r²SCAN relaxed the lowest few and some others. The guest replaces no atom, so a slow reaction with the film could end lower. A charge has values only if r²SCAN leaves no loose electron, hole or spin in the film in at least half of the cells, though the film's own bonds may take up or give a pair of electrons. A level under 0 or over the gap lies in a band. Two of the film's atoms count as bonded up to 0.33 Å over their covalent radii's sum, unless both are Si, Ge, B or P and they share two or more N, O or C neighbours. A bond is listed as broken or made only if their distance also changes by over 0.5 Å, and a metal's contacts with metals, Si or Ge aren't listed.", "stablest_charge_at_mid-gap": {"r²SCAN": "0", "r²SCAN+rVV10": "0", "PBEsol": "0", "HSE06": "0", "DD-PBE0": "0"}, "references'_moments_μB": {"the_free_atom": 1.0}, "mean_charge_levels_over_the_valence_edge_eV": {"r²SCAN": {"+1/0": 0.48}, "r²SCAN+rVV10": {"+1/0": 0.49}, "PBEsol": {"+1/0": 0.57}, "HSE06": {"+1/0": 0.92}, "DD-PBE0": {"+1/0": 1.35}}, "methods_agree_on": {"the_stablest_charge": true, "the_sign_from_its_crystal": true, "the_sign_from_the_free_atom": true}, "by_charge": {"0": {"mean_from_its_crystal_eV": {"r²SCAN+rVV10": 1.87, "PBEsol": 1.94}, "mean_from_the_free_atom_eV": {"r²SCAN+rVV10": -1.16, "PBEsol": -1.12, "HSE06": -0.53, "DD-PBE0": -0.55}, "r²SCAN_lowest_sites": {"cell 1": {"film's_bonds_changed": {"broken": {"C–H": 1}}, "neighbours_Å": "H 1.55, C 2.02, C 2.03, H 2.09", "guest's_Bader_charge_e": 1.17, "cell's_moment_μB": 1.0, "guest's_Hirshfeld_moment_μB": 0.06, "atoms_within_3.6_Å_of_the_guest_xyz": "H 1.51 -0.34 -0.07; C -1.28 -0.12 1.56; C -0.85 1.13 -1.46; H -0.44 -1.25 -1.61; H 0.02 1.72 -1.77; C -1.28 1.35 1.65; H 0.86 -1.41 2.16; C -1.69 2.12 -0.73; H -2.81 -0.48 0.01; C -1.59 2.28 0.67; C -0.47 -1.00 -2.68; H 1.36 -2.55 0.55; C -2.69 -0.58 1.09; H 0.56 -0.77 -2.92; C -1.32 0.33 -2.78; C -1.04 -0.87 2.92; H -1.67 -2.52 -1.32; C 1.37 1.66 2.56; H 2.10 -0.17 -2.62; C 0.43 -1.33 3.16; H 1.69 2.42 1.85; C 2.04 0.54 2.86; H 1.54 1.58 -2.81"}, "cell 2": {"from_its_crystal_eV": 1.41, "film's_bonds_changed": {"broken": {"C–H": 1}, "made": {"C–H": 1, "C–C": 1}}, "neighbours_Å": "C 1.90, C 1.95, C 2.01, H 2.02", "guest's_Bader_charge_e": 1.22, "cell's_moment_μB": 1.0, "guest's_Hirshfeld_moment_μB": 0.15}}}, "+1": {"r²SCAN_lowest_sites": {"cell 1": {"charge_correction_in_that_eV": 0.46, "film's_bonds_changed": {"broken": {"C–H": 1}}, "neighbours_Å": "H 1.52, C 1.96, C 2.45", "guest's_Bader_charge_e": 1.17, "cell's_moment_μB": 0}, "cell 2": {"from_its_crystal_eV": 2.09, "charge_correction_in_that_eV": 0.5, "film's_bonds_changed": {"broken": {"C–H": 1}, "made": {"C–H": 1, "C–C": 1}}, "neighbours_Å": "C 1.90, C 1.91, H 1.95, C 2.29, C 2.44", "guest's_Bader_charge_e": 1.27, "cell's_moment_μB": 0, "lowest_empty_level": {"over_the_film's_valence_edge_eV": 0.13, "share_on_the_guest": 0.14}}}}}, "charges_with_no_value": {"+2": "In r²SCAN a hole lies in the film, or in a new bond between its anions, in most or all of the cells."}, "doubts": ["Some of these results are doubtful; see the notes after them."], "notes_on_the_results": {"doubts": ["No lower charge than the stablest was tried.", "At charge 0 in cell 1, in r²SCAN, r²SCAN+rVV10, PBEsol, HSE06 and DD-PBE0, much of the spin lies in the film, away from the guest.", "At charge 0 in cell 1, the film ends 1.11 eV lower in r²SCAN once the guest is taken out again, and that gain isn't counted.", "At charge +1 in cell 1, the film ends 1.11 eV lower in r²SCAN once the guest is taken out again, and that gain isn't counted."]}, "run_times": ["the guest's starting places, by geometry alone, 2 runs: 21 to 22 s each on 4 vCPUs (Intel Xeon).", "relaxations with a learned potential, and not DFT, 12 runs (151 atoms): 6 to 26 s each on one shared H100.", "relaxations at each charge, in r²SCAN at the searches' cutoff, in our DFT code, 2 runs (151 atoms): 1,244 to 1,285 s each on 8 vCPUs (Intel Xeon).", "single points in r²SCAN, then r²SCAN+rVV10, then PBEsol, with the search for lower states, in our DFT code, 6 runs (150 to 151 atoms): 64 to 555 s each on 8 vCPUs (AMD EPYC, Intel Xeon).", "single points in HSE06, then DD-PBE0, with the search for lower states, in our DFT code, 2 runs (150 atoms): 14 s each on one H200.", "relaxations of the film with the guest taken out, in r²SCAN at the searches' cutoff, in our DFT code, 2 runs (150 atoms): 94 to 208 s each on 4 vCPUs (AMD EPYC, Intel Xeon).", "single points in r²SCAN, with the search for lower states, in our DFT code, 2 runs (150 atoms): 98 to 161 s each on 8 vCPUs (AMD EPYC).", "single points in HSE06, then DD-PBE0, with the search for lower states, in our DFT code, 4 runs (151 atoms): 13 to 48 s each on one H100.", "the free atom in r²SCAN, in our DFT code (1 atoms): 166 s on 8 vCPUs (AMD EPYC).", "the free atom in r²SCAN+rVV10, in our DFT code (1 atoms): 173 s on 8 vCPUs (AMD EPYC).", "the free atom in PBEsol, in our DFT code (1 atoms): 154 s on 8 vCPUs (AMD EPYC).", "the free atom in HSE06, in our DFT code (1 atoms): 164 s on 8 vCPUs (AMD EPYC).", "the free atom in DD-PBE0, in our DFT code (1 atoms): 230 s on 8 vCPUs (AMD EPYC).", "the guest's own crystal, relaxed in r²SCAN, in our DFT code (4 atoms): 36 s on 8 vCPUs (AMD EPYC).", "the guest's own crystal, relaxed in r²SCAN+rVV10, in our DFT code (4 atoms): 31 s on 8 vCPUs (AMD EPYC).", "the guest's own crystal, relaxed in PBEsol, in our DFT code (4 atoms): 22 s on 8 vCPUs (AMD EPYC)."]}